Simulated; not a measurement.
{"material": "rutile TiO₂ with 1 Be for Ti and 1 O vacancy in 8 formula units, in the lowest arrangement found, stress-free", "wanted": "its energy against competing phases", "series": ["rutile TiO₂ with 1 M for Ti and 1 O vacancy in 8 formula units, in the lowest arrangement found, stress-free: M changes", "rutile TiO₂ with n times 1 Be for Ti and 1 O vacancy, in the lowest arrangement found, stress-free: the share changes", "rutile TiO₂ with 1 Be for Ti in 8 formula units, made neutral, in the lowest arrangement found, stress-free: what makes it neutral changes"], "method": "Plane-wave PAW DFT in VASP 6.6.1 (a patched build, r10 and r13), at 0 K and without spin, in a neutral periodic cell, Ti₇BeO₁₅. It has a cutoff of 600 eV, mostly the GW potentials, a correction for Pulay stress, and 16 k-points, moved a quarter of a step off Γ. The learned potential PET-MAD relaxed all 5 distinct arrangements of the added and missing atoms. It then searched for distortions from 184 shaken starts, and PBEsol relaxed its lowest 2 minima and went on from the lowest. The arrangements had two searches, of which the second and longer favoured symmetric ones, and replaced the first only if PBEsol put it 3 meV per formula unit lower. Each functional relaxed the atoms and the lattice itself, and went on downhill wherever a vibration at Γ was unstable, alone or with a strain, whose stiffness was taken from the learned potential. So only distortions with this cell's period were tried. Each other phase has its own search and relaxations, in a cell and on a k-mesh of its own. The α-PbO₂-type and brookite cells had no test of their vibrations in DFT. PBEsol had put 2 other forms of the anatase cell, with up to 9.3% less volume, within 26 meV per formula unit of its own, so r²SCAN+rVV10 and the LDA then relaxed them too. Since the functionals then had different forms of the anatase cell, PBEsol relaxed another functional's form too. Each functional's values are for the lowest minimum of this phase that it reached, to within 0.5 meV per formula unit, and any force constants that it takes from PBEsol are for PBEsol's own relaxation of that form or of its start. HSE06's energies are for the r²SCAN+rVV10 structures, as PBEsol's on a fine k-mesh plus the hybrid's change from it on a coarse one. For the anatase cell it has the lower of two: on the form that r²SCAN+rVV10 kept, and on that functional's relaxation of the one that PBEsol had chosen.", "definitions": "A formula unit is that of the undoped host, TiO₂, with its share of any added or missing atoms. Energies have no zero-point or thermal part, and no surfaces. A cell's framework is the bonds of the cations on Ti's sites, up to 1.3 times each one's mean length. The cell counts as its phase while it keeps most of the ideal framework's bonds, gains few others, and keeps roughly its shape, so it may be tilted, distorted, or rebuilt around a dopant. Coordinations are Hoppe's effective ones.", "known_errors": ["Against measurements, where the first method is judged by marks that were set beforehand.", "The enthalpy from undoped rutile to anatase, brookite and α-PbO₂-type TiO₂, in r²SCAN+rVV10, PBEsol, the LDA and HSE06: 3 changes are off by 169%, 287%, 240% and 305% of their mean size (mark 50%); the sign is right in 0, 0, 0 and 0 of 3 (mark 100%). That misses.", "Every method here puts undoped anatase, brookite and α-PbO₂-type TiO₂ below rutile, though all three are measured to lie above it.", "In four cases, finer k-meshes moved these energies by up to 1.5 meV per formula unit (6% of that difference), and HSE06's by up to 4 meV (1% of that one).", "A doped cell is one arrangement, and not an average over them. So the arrangement, and the cell's shape, can decide the sign of a change, and of a trend with the share.", "The learned potential slightly favours polar forms. Of the first 135 cells that were searched again from another seed, two ended lower, by 1 and 4 meV per formula unit. "], "doubts": ["Some of these results are doubtful; see the notes after them."], "the anatase phase's energy over the rutile one's, in meV per formula unit": {"r²SCAN+rVV10": -30.9, "PBEsol": -37.9, "LDA": -66.8, "HSE06": -51.2, "methods_agree_on_the_sign": "yes"}, "the α-PbO₂-type phase's energy over the rutile one's, in meV per formula unit": {"r²SCAN+rVV10": -13.0, "PBEsol": -18.2, "LDA": -21.6, "HSE06": -5.8, "methods_agree_on_the_sign": "yes"}, "the brookite phase's energy over the rutile one's, in meV per formula unit": {"r²SCAN+rVV10": -14.2, "PBEsol": -35.0, "LDA": -33.3, "HSE06": -25.9, "methods_agree_on_the_sign": "yes"}, "changes": {"from": "rutile TiO₂, stress-free", "the anatase phase's energy over the rutile one's, in meV per formula unit": {"r²SCAN+rVV10": -26.6, "PBEsol": 24.9, "LDA": -32.2, "HSE06": 40.1, "methods_agree_on_the_sign": "no"}, "the α-PbO₂-type phase's energy over the rutile one's, in meV per formula unit": {"r²SCAN+rVV10": 13.6, "PBEsol": 4.2, "LDA": 6.9, "HSE06": 0.4, "methods_agree_on_the_sign": "too close to tell"}, "the brookite phase's energy over the rutile one's, in meV per formula unit": {"r²SCAN+rVV10": 1.5, "PBEsol": 6.3, "LDA": -1.9, "HSE06": 14.9, "methods_agree_on_the_sign": "no"}}, "each_phase_in_r²SCAN+rVV10": {"rutile": {"space_group": "P1", "a_b_c_A": [4.606, 4.631, 2.932], "volume_per_formula_unit_A3": 31.26, "mean_bond_A_and_coordination": {"Be": [1.558, 3.0], "Ti": [1.923, 5.3]}, "framework's_bonds": {"ideal": 45, "lost": 2, "new": 0}, "largest_shift_from_an_ideal_site_A": 0.92, "HSE06_gap_eV": 3.96}, "anatase": {"space_group": "P1", "a_b_c_A": [3.315, 3.575, 10.485], "volume_per_formula_unit_A3": 29.64, "mean_bond_A_and_coordination": {"Ti": [1.93, 5.3], "Be": [1.664, 4.0]}, "framework's_bonds": {"ideal": 45, "lost": 3, "new": 4}, "largest_shift_from_an_ideal_site_A": 1.23, "HSE06_gap_eV": 4.18}, "α-PbO₂-type": {"space_group": "P1", "a_b_c_A": [4.568, 5.477, 4.948], "volume_per_formula_unit_A3": 30.89, "mean_bond_A_and_coordination": {"Ti": [1.914, 5.1], "Be": [1.648, 3.9]}, "framework's_bonds": {"ideal": 45, "lost": 2, "new": 1}, "largest_shift_from_an_ideal_site_A": 1.34, "HSE06_gap_eV": 4.28}, "brookite": {"space_group": "P1", "a_b_c_A": [9.175, 5.448, 5.063], "volume_per_formula_unit_A3": 31.63, "mean_bond_A_and_coordination": {"Be": [1.652, 3.6], "Ti": [1.916, 5.2]}, "framework's_bonds": {"ideal": 45, "lost": 2, "new": 1}, "largest_shift_from_an_ideal_site_A": 1.27, "HSE06_gap_eV": 4.04}}, "notes_on_the_results": {"doubts": ["The anatase cell may be better seen as another phase, since in r²SCAN+rVV10 2 of its Ti's octahedra have twisted into trigonal prisms.", "The anatase cell is partly rebuilt, since its framework has 4 bonds that the ideal phase lacks.", "The anatase cell is at the edge of what counts as that phase, since in r²SCAN+rVV10, PBEsol and the LDA its bonds or its shape have changed by more than the search itself allowed.", "The α-PbO₂-type cell is partly rebuilt, since its framework has 1 bond that the ideal phase lacks.", "The brookite cell is partly rebuilt, since its framework has 1 bond that the ideal phase lacks.", "HSE06's energy for the anatase cell isn't for the form that r²SCAN+rVV10 kept, but for another of that functional's relaxed forms, which HSE06 puts 56 meV per formula unit lower."]}, "run_times": ["a search with the learned potential PET-MAD, 4 runs (23 atoms): 106 to 137 s each on 16 vCPUs (AMD EPYC).", "a search with the learned potential PET-MAD, 4 runs (23 atoms): 153 to 282 s each on 32 vCPUs (AMD EPYC).", "PBEsol relaxation in VASP, 21 runs (23 atoms): 51 to 340 s each on 16 vCPUs (AMD EPYC, Intel Xeon).", "PBEsol forces on displaced atoms in VASP, 35 runs (23 atoms): 615 to 1,565 s each on 16 vCPUs (AMD EPYC, Intel Xeon).", "r²SCAN+rVV10 relaxation in VASP, 8 runs (23 atoms): 379 to 1,269 s each on 16 vCPUs (AMD EPYC, Intel Xeon).", "PBEsol permittivity and Born charges by perturbation theory in VASP, 7 runs (23 atoms): 398 to 765 s each on 16 vCPUs (AMD EPYC, Intel Xeon).", "r²SCAN+rVV10 forces on displaced atoms in VASP, 22 runs (23 atoms): 373 to 1,649 s each on 16 vCPUs (AMD EPYC, Intel Xeon).", "LDA relaxation in VASP, 7 runs (23 atoms): 69 to 986 s each on 16 vCPUs (AMD EPYC, Intel Xeon).", "LDA forces on displaced atoms in VASP, 17 runs (23 atoms): 72 to 1,388 s each on 16 vCPUs (AMD EPYC, Intel Xeon).", "r²SCAN+rVV10 relaxation under constant forces in VASP, 2 runs (23 atoms): 752 to 782 s each on 16 vCPUs (AMD EPYC, Intel Xeon).", "r²SCAN+rVV10 levels on a fine mesh in VASP (23 atoms): 526 s on 16 vCPUs (AMD EPYC).", "PBEsol relaxation under constant forces in VASP, 2 runs (23 atoms): 227 to 263 s each on 16 vCPUs (AMD EPYC).", "PBEsol levels on a fine mesh in VASP, 6 runs (23 atoms): 162 to 320 s each on 16 vCPUs (AMD EPYC, Intel Xeon).", "LDA permittivity and Born charges by perturbation theory in VASP (23 atoms): 881 s on 16 vCPUs (AMD EPYC).", "LDA relaxation under constant forces in VASP, 2 runs (23 atoms): 232 to 251 s each on 16 vCPUs (AMD EPYC).", "LDA levels on a fine mesh in VASP (23 atoms): 252 s on 16 vCPUs (Intel Xeon).", "HSE06 single point in VASP, 5 runs (23 atoms): 456 to 705 s each on 32 vCPUs (AMD EPYC, Intel Xeon).", "dielectric-dependent hybrid single point in VASP (23 atoms): 477 s on 32 vCPUs (AMD EPYC).", "r²SCAN+rVV10 permittivity and Born charges in finite fields in VASP (23 atoms): 1,025 s on 32 vCPUs (Intel Xeon)."]}